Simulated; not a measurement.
{"formula": "NiRhSn4", "space_group": "P4/mmm", "property": "relaxed structure and formation energy", "method": {"name": "r²SCAN", "program": "dft", "known_error": "On alloys and other crystals with few anions or none in our tests, it missed measured formation enthalpies by 0.05 eV per atom and volumes by 1.5% on average. Its competing phases and elements may have used any of our builds. Put on one zero, their energies agreed within 0.13 meV per atom in nine of ten, but about one magnetic run in fifty ended in another state."}, "notes": ["A learned potential took the relaxation's first steps, and DFT finished it. No distortion of lower symmetry was looked for, except any that an order of spins or orbitals brings, so the crystal may be unstable against one.", "The values with spin–orbit coupling rest on a further run, with no atom moved. All the others leave it out.", "The hull is built from a list of measured and predicted phases of these elements, in the same method. Most of those were relaxed by a learned potential and then loosely by DFT, which in a few left the potential's cell as it was.", "In our tests the cohesive energies of 22 transition metals missed by 0.4 eV per atom on average, and a compound carries its elements' errors in proportion.", "The states at the Fermi level are averaged over about 0.1 eV.", "The formation energy is relative to ferromagnetic fcc Ni, fcc Rh and grey Sn.", "Our list of phases has no other structure of this formula, so none was compared.", "r²SCAN puts grey tin, the reference for Sn, about 0.1 eV per atom too far below white tin, the metal (against the real difference in Mehl et al., arXiv:2010.07168). So a metal's formation energy can be about 0.1 eV too high for each Sn atom, as our fit to measured intermetallics also finds, with a wide scatter. That changes its energy above the hull only where elemental Sn is a competing phase."], "values": {"formation_energy_eV_per_atom": -0.276, "energy_above_hull_meV_per_atom": 0, "cohesive_energy_eV_per_atom": 4.13, "band_gap_eV": 0.0, "states_at_fermi_level_per_eV_per_atom": 0.38, "unenhanced_sommerfeld_coefficient_mJ_per_K2_per_mol_of_atoms": 0.89, "density_g_per_cm3": 8.54, "volume_Å3_per_atom": 20.61, "magnetic_order": "none", "formation_energy_with_spin_orbit_eV_per_atom": -0.272, "band_gap_with_spin_orbit_eV": 0.0, "states_at_fermi_level_with_spin_orbit_per_eV_per_atom": 0.37, "dimensions_of_bonding": 3, "is_polar": false, "nearest_neighbours_Å": {"Ni–Sn": 2.7, "Rh–Sn": 2.74}, "neighbours": {"Ni": "8 Sn at 2.70 Å [cube]", "Rh": "8 Sn at 2.74 Å [cube]", "Sn": "2 Ni at 2.70 Å, 2 Rh at 2.74 Å and 6 Sn (1 at 3.06, 4 at 3.14 and 1 at 3.20 Å)"}, "lowest_mixture_of_other_formulas": [{"formula": "RhSn2", "space_group": "Fm-3m", "share_of_atoms": 0.5, "formation_energy_eV_per_atom": -0.407, "structure_is_by_analogy": true}, {"formula": "NiSn", "space_group": "P6_3/mmc", "share_of_atoms": 0.333, "formation_energy_eV_per_atom": -0.21}, {"formula": "Sn", "share_of_atoms": 0.167}], "energy_above_that_mixture_meV_per_atom": -2}, "structure": {"cell": {"a": 4.445, "c": 6.259}, "sites": [["Ni", "1a", 0, 0, 0], ["Rh", "1d", 0.5, 0.5, 0.5], ["Sn", "4i", 0, 0.5, 0.2446]], "relaxed_in": "r²SCAN", "before_relaxation": {"source": "a calculated one from the Alexandria database", "space_group": "P4/mmm", "cell": {"a": 4.496, "c": 6.346}, "sites": [["Ni", "1a", 0, 0, 0], ["Rh", "1d", 0.5, 0.5, 0.5], ["Sn", "4i", 0, 0.5, 0.244]]}}, "notes_on_the_results": {"notes": ["The relaxed crystal is itself among the listed phases, one from Alexandria.", "No lower state came from starting with parallel or opposed spins."]}, "run_times": {"relaxation_and_ground_state": ["The learned potential PET-OMat, first guess at the structure, which DFT may not use (6 atoms): 11 s on 4 vCPUs (Intel Xeon).", "r²SCAN single point, 10 runs: from 4 s (6 atoms, 256 k-points, light settings) to 25 s (12 atoms, 128 k-points, spin-polarised, light settings) on 4 vCPUs, summing to 1.9 min.", "r²SCAN relaxation, 2 runs (6 atoms): 14 s (294 k-points, 5 steps) and 25 s (720 k-points, 4 steps) on 4 vCPUs (Intel Xeon).", "r²SCAN single point with band energies (6 atoms, 392 k-points, bands at 186 k-points): 14 s on 4 vCPUs (Intel Xeon 6975P-C).", "r²SCAN single point with density of states (6 atoms, 245 k-points, 1,960-point k-mesh for the density of states): 12 s on 4 vCPUs (Intel Xeon 6975P-C).", "r²SCAN+SOC single point with density of states (6 atoms, 245 k-points, 1,960-point k-mesh for the density of states): 53 s on 4 vCPUs (Intel Xeon 6975P-C).", "Together these used 16 vCPU-minutes."]}}